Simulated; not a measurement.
{"film": "amorphous SiO₂", "gas": "Xe", "method": "Plane-wave PAW DFT in VASP 6.6.1, at Γ, in fixed periodic cells with one neutral molecule or atom of the gas. The learned potential PET-MAD-S 1.6, with D3, proposed the sites and paths, and chose the optimiser's steps. Any structure here was then relaxed on r²SCAN+rVV10's own forces, with a cutoff of 400 eV and VASP's standard PAW datasets for most non-metals. Those settings also gave the vibrations, and leave multiple bonds such as N₂'s about 1% too long. Energies are single points at those structures, with more accurate datasets and a cutoff of 600 eV, in r²SCAN+rVV10, rev-vdW-DF2, PBE0-D3(BJ) and r²SCAN. The last lacks long-range dispersion, and any of them may prefer another site or path than the first's. Spin is assumed to be absent. Energies have no zero-point or thermal term, unless they say so.", "cells": "The film is modelled by 6 periodic cells, with no surface, which were chosen from 12 for a low energy, a wide gap and few dangling bonds. First the learned potential PET-MAD-S 1.6 quenched them from the melt at a median of about 80 K/ps, with springs to keep hot anions from pairing. r²SCAN, in an earlier build of our DFT code, then aged each by keeping whichever of over 100 local disturbances lowered it, and r²SCAN+rVV10 relaxed it to zero stress. This case tried 5 of them, with their atoms relaxed again in VASP.", "check_against_measurements": "This case has no verdict of its own. r²SCAN+rVV10's medians, with zero-point energy, were compared with measurements by marks that were set beforehand. For He, Ne, H₂, O₂, Ar and N₂ in plain, melt-quenched amorphous SiO₂ they're 0.07 eV from silica glass's heats of solution on average, and five bind too strongly. That passes the mark of 0.1 eV, but is 64% of their mean size, so it shows little more than that they're small. SiO₂ of ordinary density that was built by bond switching does the same.", "known_errors": "These are in r²SCAN+rVV10, with percentages of the values' mean size. A case's cells scatter by 0.12 eV (33%) on average, as a standard deviation, so a median of five is itself rough. In cells of 22 films, nearly all of light elements, eight k-points, relaxing at the final settings, or single points in a second code (our DFT code) each moved the value by at most 0.006 eV (under 2%) on average, as did eight copies of the cell with one molecule, in the learned potential. A harder search from another seed found a site more than 0.05 eV lower in 1 of 30 cells, by 0.38 eV (57% of that one).", "film_alone": {"atoms_in_a_cell": {"O": 72, "Si": 36}, "density_g_per_cm3": 2.27, "median_gap_at_Γ_eV": {"r²SCAN+rVV10": 6.23, "rev-vdW-DF2": 5.43, "PBE0-D3(BJ)": 8.24, "r²SCAN": 6.36}}, "definitions": "A cell's energy of solution is that of moving one molecule or atom from the vacuum to the lowest site found in that cell, and is negative where it binds. The gas has to stay whole, with no new covalent bond, though it may bind to a metal's ion, and H₂O, NH₃, HF and H₂ to any cation. The potential relaxed it from dozens of starts in each cell, and r²SCAN+rVV10 from the lowest few of those. A real film also has rare sites that cells so small lack, which could hold the first of a gas more tightly. The gas's vibrations are harmonic, with the film held. One whose force constant is negative or under 0.05 eV/Å² is listed as soft, and is raised to that wherever it's used. The film's strain energy is that of its atoms as they stand, with the gas taken away, minus the relaxed film's. Two of the film's atoms count as bonded up to 0.33 Å beyond their covalent radii's sum, but not a metal to a metal, Si or Ge, nor two cations that only share an edge. A bond is listed as broken or made only if their distance also changes by more than 0.5 Å.", "cells_with_a_value": 5, "median_energy_of_solution_eV": {"r²SCAN+rVV10": -0.31, "rev-vdW-DF2": -0.22, "PBE0-D3(BJ)": -0.32, "r²SCAN": 0.06}, "methods_with_dispersion_agree": {"on_the_sign": true, "spread_eV": 0.1, "as_a_percent_of_r²SCAN+rVV10's": 32}, "r²SCAN+rVV10's_median_with_the_gas's_zero-point_energy_eV": -0.3, "by_cell": {"cell 1": {"energy_above_the_free_gas_eV": {"r²SCAN+rVV10": -0.17, "rev-vdW-DF2": -0.06, "PBE0-D3(BJ)": -0.19, "r²SCAN": 0.2}, "r²SCAN+rVV10": {"zero-point_energy_above_the_free_gas's_eV": 0.01, "gas's_wavenumbers_per_cm": [30, 60, 80], "nearest_contacts_Å": "Xe···O 3.18, Xe···O 3.19, Xe···O 3.38, Xe···O 3.40, Xe···O 3.59, Xe···O 3.60", "gas's_Bader_charge": 0.04, "from_its_centre_to_the_untouched_film's_nearest_atom_Å": 3.06, "film's_largest_move_Å": "O 0.15", "film's_strain_energy_eV": 0.05, "film's_bonds_changed": "none", "film's_atoms_within_4_Å_of_that_centre": "O 2.29 2.14 -0.51; O -2.82 -0.52 -1.41; O 2.15 1.65 2.01; O 0.19 -2.74 1.99; O 0.17 -3.55 -0.52; O -2.64 1.08 2.20; O -1.41 -2.46 -2.33; O -2.52 -2.76 0.00; Si -2.73 -2.11 -1.47; O 2.37 -2.85 0.63; O 1.57 1.53 -3.09; O 2.72 -0.94 2.47; O -3.35 1.77 -0.19; O -1.75 -1.22 3.15; Si 0.97 -3.61 0.87; Si 2.66 2.75 0.94; Si 2.38 0.50 3.12"}}, "cell 2": {"energy_above_the_free_gas_eV": {"r²SCAN+rVV10": -0.46, "rev-vdW-DF2": -0.43, "PBE0-D3(BJ)": -0.49, "r²SCAN": -0.12}, "r²SCAN+rVV10": {"zero-point_energy_above_the_free_gas's_eV": 0.01, "gas's_wavenumbers_per_cm": [20, 30, 50], "nearest_contacts_Å": "Xe···O 3.58, Xe···O 3.62, Xe···O 3.64, Xe···O 3.80, Xe···O 3.84, Xe···O 3.88", "gas's_Bader_charge": 0.03, "from_its_centre_to_the_untouched_film's_nearest_atom_Å": 3.54, "film's_largest_move_Å": "O 0.04", "film's_strain_energy_eV": 0.0, "film's_bonds_changed": "none", "film's_atoms_within_4_Å_of_that_centre": "O -1.35 3.30 -0.31; O 2.21 -2.37 1.61; O 0.37 -1.03 -3.47; O -0.02 -2.32 3.01; O -0.64 -3.69 0.86; O 3.14 2.25 0.31; O -3.44 1.79 -0.46; O -2.54 -2.17 2.03; O -2.40 2.52 1.90; O 1.18 3.68 -1.00"}}, "cell 3": {"energy_above_the_free_gas_eV": {"r²SCAN+rVV10": -0.31, "rev-vdW-DF2": -0.22, "PBE0-D3(BJ)": -0.32, "r²SCAN": 0.06}, "r²SCAN+rVV10": {"zero-point_energy_above_the_free_gas's_eV": 0.01, "gas's_wavenumbers_per_cm": [30, 60, 70], "nearest_contacts_Å": "Xe···O 3.31, Xe···O 3.39, Xe···O 3.43, Xe···O 3.43, Xe···O 3.60, Xe···O 3.61", "gas's_Bader_charge": 0.04, "from_its_centre_to_the_untouched_film's_nearest_atom_Å": 3.23, "film's_largest_move_Å": "O 0.08", "film's_strain_energy_eV": 0.02, "film's_bonds_changed": "none", "film's_atoms_within_4_Å_of_that_centre": "O -1.37 1.15 -2.78; O 2.43 2.16 -0.95; O 1.17 -0.40 3.20; O -1.96 -0.05 2.82; O 2.76 -1.66 1.61; O -2.31 -1.42 -2.38; O 3.58 -0.13 -0.58; O 0.54 -2.84 2.27; O -1.84 -3.16 -0.59; O 1.34 -2.40 -2.53; O -3.49 0.99 0.98; Si -1.70 -0.31 -3.37; Si 1.71 -1.87 2.82; O -3.24 -1.65 1.15; Si -3.31 -0.28 1.97; O 0.53 2.91 -2.64"}}, "cell 4": {"energy_above_the_free_gas_eV": {"r²SCAN+rVV10": -0.38, "rev-vdW-DF2": -0.38, "PBE0-D3(BJ)": -0.44, "r²SCAN": -0.1}, "r²SCAN+rVV10": {"zero-point_energy_above_the_free_gas's_eV": 0.0, "gas's_wavenumbers_per_cm": [20, 20, 30], "nearest_contacts_Å": "Xe···O 3.64, Xe···O 3.73, Xe···O 3.75, Xe···O 3.83, Xe···O 3.88, Xe···O 3.97", "gas's_Bader_charge": 0.03, "from_its_centre_to_the_untouched_film's_nearest_atom_Å": 3.63, "film's_largest_move_Å": "O 0.01", "film's_strain_energy_eV": 0.0, "film's_bonds_changed": "none", "film's_atoms_within_4_Å_of_that_centre": "O 1.57 -2.97 1.39; O -1.61 1.38 -3.07; O 1.85 3.26 0.15; O -1.45 0.42 3.52; O -3.87 -0.15 -0.23; O -2.97 -0.81 -2.50"}}, "cell 5": {"energy_above_the_free_gas_eV": {"r²SCAN+rVV10": -0.04, "rev-vdW-DF2": 0.07, "PBE0-D3(BJ)": -0.05, "r²SCAN": 0.34}, "r²SCAN+rVV10": {"zero-point_energy_above_the_free_gas's_eV": 0.01, "gas's_wavenumbers_per_cm": [40, 60, 90], "nearest_contacts_Å": "Xe···O 3.18, Xe···O 3.23, Xe···O 3.25, Xe···O 3.25, Xe···O 3.33, Xe···O 3.52", "gas's_Bader_charge": 0.05, "from_its_centre_to_the_untouched_film's_nearest_atom_Å": 3.07, "film's_largest_move_Å": "O 0.13", "film's_strain_energy_eV": 0.08, "film's_bonds_changed": "none", "film's_atoms_within_4_Å_of_that_centre": "O 0.04 1.11 -2.98; O 0.79 -0.24 3.13; O 0.99 -2.75 -1.41; O -1.67 -0.79 2.67; O -2.45 1.17 -1.93; O 3.46 0.10 -0.66; O -1.12 3.24 -1.04; O 3.06 -0.27 1.94; Si -2.54 2.47 -0.98; Si 2.15 0.62 2.92; O -2.97 2.15 0.54; O 2.07 2.15 2.28; Si -1.54 1.07 -3.27; O 2.35 1.94 -2.24; Si -0.40 -1.24 3.58; Si 3.72 -0.87 0.59; O 3.13 -2.31 0.16; Si -2.95 -1.61 2.14"}}}, "run_times": ["r²SCAN+rVV10 relaxation and vibrations of the free gas, in VASP (1 atoms): 48 s on 16 vCPUs (AMD EPYC).", "single points in r²SCAN+rVV10, then rev-vdW-DF2, then r²SCAN, then PBE0-D3(BJ), in VASP, 16 runs (1 to 109 atoms): 169 to 2,874 s each on 16 vCPUs (AMD EPYC, Intel Xeon).", "r²SCAN+rVV10 relaxation of the film alone, in VASP, 10 runs (108 atoms): 171 to 800 s each on 16 vCPUs (AMD EPYC, Intel Xeon).", "the search for sites and paths with the learned potential PET-MAD-S 1.6, 5 runs (109 atoms): 1,199 to 1,686 s each on 16 vCPUs (AMD EPYC, Intel Xeon).", "r²SCAN+rVV10 relaxation of the gas at a site, in VASP, 11 runs (109 atoms): 197 to 319 s each on 16 vCPUs (AMD EPYC, Intel Xeon).", "r²SCAN+rVV10 search for the saddle at a top, in VASP, 7 runs (109 atoms): 356 to 497 s each on 16 vCPUs (AMD EPYC, Intel Xeon).", "r²SCAN+rVV10 relaxations from both sides of the highest top, in VASP, 5 runs (109 atoms): 1,016 to 2,308 s each on 16 vCPUs (AMD EPYC, Intel Xeon).", "single points in r²SCAN+rVV10, in VASP, 10 runs (108 atoms): 209 to 488 s each on 16 vCPUs (AMD EPYC, Intel Xeon).", "r²SCAN+rVV10 vibrations of the gas in the held film, in VASP, 10 runs (109 atoms): 403 to 722 s each on 16 vCPUs (AMD EPYC, Intel Xeon)."]}